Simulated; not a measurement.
{"formula": "Cu6Fe2SnS8", "space_group": "P-4m2", "property": "infrared spectrum", "method": {"name": "PBEsol+U (U = 3.5 eV on Fe), from the harmonic vibrations at Γ and the Born charges", "program": "dft", "known_error": "In our tests of r²SCAN on 200 measured infrared and Raman lines of 41 crystals, half of the frequencies were within 1.6% and nine in ten within 7%, soft ones worst, but no intensity was compared with a measurement; none of those tests was on a magnet or was in PBEsol+U."}, "notes": ["By symmetry, the optical modes are 6A1 + 3B1, seen in Raman spectra alone; 9B2 + 13E, seen in both Raman and infrared spectra; and 4A2, seen in neither.", "Only a few kinds of bond are examined in naming a mode's motion, so it may also stretch others.", "The lines are at their harmonic, transverse frequencies. Stability away from Γ wasn't calculated. Intensities are areas, averaged over directions and for a mole of the formula as it's written. A relative one has the largest as 100, and is null where symmetry forbids the line. Brackets give the direction of the field that is absorbed. Only the main shares of the kinetic energy are given.", "The values leave out spin–orbit coupling.", "The remaining notes are on the crystal's structure and ground state.", "r²SCAN can choose the wrong magnetic order, or give one to a crystal that really has none."], "caution": "Some of these results are doubtful; see the notes after them.", "values": {"infrared_active_lines": 22, "strongest_line_cm-1": null}, "structure": {"cell": {"a": 7.555, "c": 5.341}, "sites": [["Cu", "2g", 0, 0.5, 0.5035], ["Cu", "4h", 0.2515, 0.2515, 0], ["Fe", "1a", 0, 0, 0], ["Fe", "1d", 0, 0, 0.5], ["Sn", "1c", 0.5, 0.5, 0.5], ["S", "4j", 0.2427, 0, 0.251], ["S", "4k", 0.2358, 0.5, 0.242]], "relaxed_in": "r²SCAN", "starting_structure": "a measured one from the Crystallography Open Database"}, "ground_state": {"method": "r²SCAN", "program": "dft", "energy_above_hull_meV_per_atom": 9, "magnetic_order": "ferrimagnetic"}, "notes_on_the_results": {"notes": ["In r²SCAN the gap is under 0.3 eV, so the crystal was relaxed again in PBEsol+U, with a U of 3.5 eV on Fe. These results are for that crystal, and the structure that is given is the one from which it began. The new cell is 2.0% smaller, and its gap on the k-mesh is 0.17 eV. In PBEsol+U the least direct gap is only 0.23 eV, under our limit of 0.3 eV, below which the response to a field may not be converged. So the spectrum's numbers are only as calculated, and none but the number of lines counts as a value.", "The second strongest line, at 287 cm⁻¹, is 86% as strong as the strongest, so a small error could make them change places.", "The Born charges, as means over directions and each element's atoms, are 0.67 for Cu, 1.25 for Fe, 3.32 for Sn and −1.23 for S. A line's dipole needn't follow from the mean Born charges, since their principal values run from −0.46 to 3.41 for Fe and from −2.42 to 0.36 for S.", "The remaining notes are on the crystal's structure and ground state.", "Calculated moments can open a gap as narrow as this crystal's in one that is really a metal, as r²SCAN's do in TaSe₂, though a real gap may also be wider."]}, "run_times": {"this_property": ["r²SCAN+U single point, 4 runs (17 atoms, spin-polarised): from 12 s (16 k-points, light settings) to 38 s (128 k-points) on 4 vCPUs (AMD EPYC), summing to 81 s.", "r²SCAN+U single point (17 atoms, 175 k-points, spin-polarised): 25 s on 16 vCPUs (AMD EPYC).", "r²SCAN+U relaxation (17 atoms, 72 k-points, spin-polarised, 5 steps): 30 s on 16 vCPUs (AMD EPYC).", "r²SCAN+U search for the lowest filling of the orbitals (17 atoms, 8 k-points, spin-polarised, light settings): 26 s on 4 vCPUs (AMD EPYC).", "PBEsol+U single point, 12 runs (17 atoms, spin-polarised): from 8 s (16 k-points, light settings) to 44 s (45 k-points) on 4 vCPUs (AMD EPYC), summing to 5.2 min.", "PBEsol+U search for the lowest filling of the orbitals, 2 runs (17 atoms, 8 k-points, spin-polarised, light settings): 12 to 17 s each on 4 vCPUs (AMD EPYC).", "PBEsol+U relaxation (17 atoms, 72 k-points, spin-polarised, 5 steps): 16 s on 16 vCPUs (AMD EPYC).", "PBEsol+U single point with band energies, 2 runs (17 atoms, 175 k-points, spin-polarised): 21 s (bands at 18 k-points) and 42 s (bands at 67 k-points) on 16 vCPUs.", "PBEsol+U DFPT Γ-point phonons, permittivity and Born charges with their ground state (17 atoms, 175 k-points, 1,400-point k-mesh for the field's response in a reduced basis, spin-polarised): 36 min on 32 vCPUs (AMD EPYC).", "Together these used 20 vCPU-hours."]}}